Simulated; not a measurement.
{"step": "Ir(acac)(CO)2* → Ir(CH3C(O)CC(CH3)O)(CO)2* + H*", "covered_by": "NH*, 14 in the cell, or 7.7 a nm²", "abbreviations": {"acac": "acetylacetonate, C5H7O2"}, "face": "Ir(211)", "about": "Part of a network of reactions for the thermal atomic layer deposition of Ir on itself. The slab was cut from the crystal at rev-vdW-DF2's lattice (a = 3.859 Å), and is 8.5 Å thick, with its lowest 50% of atoms held. It has (111) terraces three atoms wide, between (100) steps. In rev-vdW-DF2's tests of this slab with Cl, CO and an adatom, a finer k-mesh than the energies' moved an energy of adsorption by up to 0.008 eV (0.4%), a wider cell (where the site was the same) by 0.009 eV (0.5%), and more held layers by 0.02 eV (1.2%), where the percentages are of those energies' mean size.", "method": "Plane-wave PAW DFT in our DFT code. rev-vdW-DF2 made the structures and vibrations, from starts that learned potentials proposed, and r²SCAN+rVV10, optB88-vdW and RPBE are single points on those structures. optB88-vdW is close kin to rev-vdW-DF2, so their agreement shows little. RPBE has no dispersion, so it binds large fragments too weakly, to the slab and to each other. A star marks what is adsorbed. Energies are electronic, with no zero-point energy unless they say so. PET-MAD ran with D3 dispersion. The slab is Ir120, with its lowest 60 atoms held, in a cell of 1.82 nm² by 27.5 Å, with a dipole correction. Its k-mesh is 2×2 shifted for structures and 2×2 shifted for energies, which are extrapolated from a Gaussian smearing of 0.2 eV. Each energy had a search for lower electronic states. rev-vdW-DF2's also tested for a magnet, and the other methods have spin only where it found one. In a bond or a structure the slab's atoms are marked (s) and the layer's (l), and z is from the slab's highest atom under the layer alone. Atoms count as bonded within 1.22 times the sum of their covalent radii plus 0.1 Å, and hollows of different stacking aren't told apart. Wavenumbers are with the slab held still, so by the reduced mass the stretch of a bond to one of its atoms is too low, by up to about half where that atom is much the lighter. The layer is held still too, so the stretch of a heavy atom's bond to one of its light atoms can be several times too low. The layer's copies are spectators, and whatever the equation names is added to them. Every structure has that same count, which stay whole on the slab but are arranged anew, and its energy is taken against the layer alone, as its own search arranged it, which needn't be the lowest way. What is added can squeeze the spectators into the rest of a small cell, which can cost more than on a wide face at this coverage. Only a metal atom that is added, bare or in a complex, may bond to spectators, and not if one of its ligands is their like. Any other bond to one counts as another species, and so as another step. Whether such a layer would form, or last at a process's temperature, isn't tested here. Each reactant and product is at its lowest found, in a cell of its own with the whole layer. But Ir(acac)(CO)2* was sought by landing the free molecule, so a lower form may lie behind a barrier. A path may pass through such a form, and the values still count from the given one.", "the_layer_alone_in_rev-vdW-DF2": {"copies_by_their_bonds": {"N to 2 Ir": 7, "N to 3 Ir": 7}}, "search": "The learned potential PET-MAD began 18 scans and 40 guesses with the bonds half made, tried tops in 112 further arrangements of the spectators, and refined the lowest. Another search began from a low pose of Ir(acac)(CO)2* that DFT had relaxed, and DFT also tried pulling that apart. DFT tried only the lowest few paths, and a lower one may exist. Moves between sites, of the spectators too, are taken to be faster than the step.", "known_errors": ["Against 15 barriers of small molecules on Ru, Rh, Ir and NiAl, derived from measurements (three are those of functionals that match molecular beams, one of them RPBE), the mean absolute error was 0.41 eV (46% of the mean size) in rev-vdW-DF2, 0.50 (55%) in r²SCAN+rVV10, 0.35 (39%) in optB88-vdW and 0.16 (18%) in RPBE. On average rev-vdW-DF2 put the 7 from the gas 0.56 eV (77%) too low, the 5 splittings on the surface 0.29 eV (31%) too low and the 3 recombinations 0.28 eV (22%) too high. In rev-vdW-DF2, 29 differences between them of over 0.2 eV (0.87 on average) were 58% off, and 86% had the right sign. So rev-vdW-DF2 missed our pass mark (0.2 eV and 25%, with differences under 50% off and 85% right in sign). RPBE met it. Trends between faces are barely tested. No measured case had a halogen, a precursor or a large ligand, or was on Mo or a silicide.", "In all 26 whole reactions that were checked against tabulated enthalpies (of metal halides, carbonyls and RuO₄), all four methods put the way from the gaseous precursor to the film too far uphill, by a mean 1.6 to 1.9 eV a molecule (47% to 57% of the mean size). Their spread doesn't show this error, and how it's shared among the steps is unknown.", "That check is of clean faces. Among spectators only two values were checked, water's binding among O on Ru and CO's barrier to burning among O on Rh (with 0.44 of a layer, against the measured 0.5), and the mean absolute error was 0.18 eV (20% of the mean size) in rev-vdW-DF2, 0.33 (37%) in r²SCAN+rVV10, 0.18 (21%) in optB88-vdW and 0.27 (30%) in RPBE. These are too few for a pass.", "A lower arrangement may exist. A fragment that is no step's reactant has seldom had such a start.", "Of 161 random states and tops on covered faces, a search twice as long from another seed found one lower by over 0.1 eV for 29 (18%), by 1.12 eV at most, and only a higher one for 25. It found one for 1 of the 2 that had none.", "In 14 random cases with no spin in the narrower cells, VASP's r²SCAN+rVV10 gave the saddles' heights over their two ends within 0.008 eV of this program's on average (1.0% of their mean size), and 0.04 eV at worst."], "outcome": "The top is a saddle that was converged on DFT's forces, with a negative curvature along its mode. DFT relaxations from its two sides gave the structures before and after it. Those could stop at 0.05 eV/Å, so either may be a shelf and no true minimum.", "top_above_the_reactants_eV": {"covered": {"rev-vdW-DF2": 0.72, "r²SCAN+rVV10": 0.7, "optB88-vdW": 0.76, "RPBE": 0.73, "range": "0.06 eV, 8% of their mean size (0.06 eV without RPBE)"}, "clean": {"rev-vdW-DF2": 1.04, "r²SCAN+rVV10": 1.1, "optB88-vdW": 1.12, "RPBE": 0.93}}, "top_above_the_free_molecule_eV": {"covered": {"rev-vdW-DF2": -1.46, "r²SCAN+rVV10": -2.18, "optB88-vdW": -1.22, "RPBE": 1.61, "range": "3.79 eV, 234% of their mean size (0.96 eV without RPBE)", "signs": "differ, but only by RPBE's"}, "clean": {"rev-vdW-DF2": -3.32, "r²SCAN+rVV10": -3.99, "optB88-vdW": -3.12, "RPBE": -1.04}}, "rise_of_the_top_from_the_clean_face_eV": {"rev-vdW-DF2": 1.86, "r²SCAN+rVV10": 1.81, "optB88-vdW": 1.9, "RPBE": 2.65, "range": "0.84 eV, 41% of their mean size (0.09 eV without RPBE)", "signs": "agree"}, "entrance": "PET-MAD pressed the molecule through the layer onto the slab and lifted it off in several ways, and DFT relaxed only the highest point of the lowest one or two, with the height of its centre held and springs that keep its bonds from stretching far, which can raise it. A point whose layer then moved by over 0.8 Å is passed over, so the easiest way in may be lower. It lay 2.8 Å from the slab, and at -0.60 eV against the free molecule in rev-vdW-DF2. So no clear barrier over the gas was seen, but the potential may hide one further in. The layer moved by up to 0.5 Å in that relaxation, so a point further in may lie higher.", "rates": {"about": "By transition-state theory, at kT/h over the highest in free energy of the top and the two sides, with no tunnelling, diffusion or count of equivalent paths. Where two fragments meet, a constant is per site, and is to be multiplied by both coverages. The adsorbate's atoms vibrate harmonically on a rigid slab, with imaginary modes and those under 50 cm⁻¹ raised to that, which understates the entropy of what is loosely bound. They leave out the layer's own vibrations and the entropy of its arrangements. The products apart have no energy here, so no rise to them is counted.", "°C": [200, 300, 400], "forward": {"rev-vdW-DF2_zero_point_change_to_the_top_eV": -0.15, "rev-vdW-DF2_prefactor_over_the_top_at_300_°C_per_s": "6.3e+13", "log10_rate_constant_per_s": {"rev-vdW-DF2": [7.6, 8.8, 9.6], "r²SCAN+rVV10": [7.9, 9.0, 9.8], "optB88-vdW": [7.2, 8.5, 9.3], "RPBE": [7.5, 8.7, 9.6], "range": [0.7, 0.5, 0.5], "range_without_RPBE": [0.7, 0.5, 0.5]}}, "from_the_gas": {"about": "Of an ideal gas that is trapped at every collision, and then either leaves or takes this step, on 15 sites a nm². It assumes a free way to where the path begins, which may be a ready hole in the layer, so the real chance may be orders of magnitude lower.", "collisions_per_site_and_s_at_10_Pa": [4300.0, 3900.0, 3600.0], "log10_chance_per_collision_if_the_way_in_is_free": {"rev-vdW-DF2": [0.0, 0.0, 0.0], "r²SCAN+rVV10": [0.0, 0.0, 0.0], "optB88-vdW": [0.0, 0.0, 0.0], "RPBE": [-21.6, -18.8, -16.8], "range": [21.6, 18.8, 16.8], "range_without_RPBE": [0.0, 0.0, 0.0]}}}, "in_rev-vdW-DF2": {"apart": {"Ir(acac)(CO)2*": "Ir to 5 Ir; C to 1 Ir (×2); O to 1 Ir; C to 2 Ir"}, "along_the_path": {"before": {"eV_against_the_top_on_the_structures_mesh": -0.05, "parting_C8–H9_Å": 1.2, "bonded": "Ir to 5 Ir; C to 2 Ir; H to 1 Ir; C to 1 Ir"}, "top": {"eV_against_the_top_on_the_structures_mesh": 0.0, "parting_C8–H9_Å": 1.42, "bonded": "Ir to 5 Ir; C to 2 Ir; H to 1 Ir; C to 1 Ir"}, "after": {"eV_against_the_top_on_the_structures_mesh": -0.89, "parting_C8–H9_Å": 2.77, "bonded": "Ir to 5 Ir; C to 2 Ir; H to 2 Ir; C to 1 Ir"}}, "at_the_top": {"bonds_to_the_slab_Å": {"Ir1–Ir(s)": [2.69, 2.72, 2.73, 2.75, 2.77], "C8–Ir(s)": [2.15, 2.17], "H9–Ir(s)": [1.67], "C18–Ir(s)": [2.0]}, "own_bonds_Å": {"C2–C6": 1.51, "C6–O7": 1.23, "C6–C8": 1.51, "C8–C10": 1.48, "C10–C11": 1.51, "Ir1–O15": 2.18, "C10–O15": 1.26, "Ir1–C16": 1.88, "C16–O17": 1.17, "Ir1–C18": 2.03, "C18–O19": 1.19}, "bader_charge_e": -0.59, "bader_charges_e": {"Ir1": 0.48, "C2": 0.0, "C6": 0.94, "O7": -1.15, "C8": -0.25, "C10": 0.82, "C11": 0.0, "O15": -1.07, "C16": 0.91, "O17": -1.14, "C18": 0.77, "O19": -1.12}, "work_function_eV": {"the_layer_alone": 3.64, "with_it": 3.92}, "wavenumbers_cm-1": "605i 40 58 63 88 91 99 105 113 118 124 134 150 178 182 209 242 259 299 385 405 429 445 481 491 499 508 552 572 616 650 686 791 908 956 988 998 1002 1138 1204 1325 1336 1406 1414 1416 1422 1458 1592 1738 1920 1921 2916 2944 2981 3017 3040 3074", "to_the_nearest_spectators_Å": ["H13–H(l) 2.50", "O7–H(l) 2.53", "O17–H(l) 2.58"], "structure_Å": "Ir1 0.00 0.00 0.73; C2 -2.23 -1.94 3.75; H3 -3.10 -1.32 3.97; H4 -2.08 -2.62 4.60; H5 -1.34 -1.31 3.64; C6 -2.51 -2.80 2.54; O7 -3.60 -3.38 2.42; C8 -1.38 -2.99 1.54; H9 -1.61 -4.39 1.50; C10 0.01 -2.80 2.02; C11 0.77 -3.93 2.66; H12 0.14 -4.81 2.84; H13 1.59 -4.23 1.98; H14 1.22 -3.58 3.60; O15 0.64 -1.71 1.93; C16 1.16 1.09 1.73; O17 1.77 1.67 2.54; C18 -1.57 0.74 1.79; O19 -1.82 1.05 2.91; Ir(s) -0.28 1.39 -1.64; Ir(s) 0.25 -1.27 -1.66; Ir(s) 2.11 0.57 -0.93; Ir(s) -2.44 0.98 0.00; Ir(s) -1.88 -1.72 -0.13; Ir(s) -1.32 -4.35 -0.15; H(l) 1.97 -6.50 1.02; H(l) -5.54 -2.57 1.01; H(l) 4.22 0.90 2.21"}}, "notes": ["In RPBE the reactant lies above the free molecule at this structure, so barriers and rates from that state mean little there."], "doubts": ["Some of these results are doubtful; see the notes after them."], "notes_on_the_results": {"doubts": ["On PET-MAD 10 of 56 starts of Ir(acac)(CO)2* broke up, so it may split where it reaches the slab, as most of those starts put it in a ready hole in the layer. Its state is only the lowest that stayed whole."]}, "run_times": ["a search for a fragment's layers with the learned potential PET-MAD (200 atoms): 4,865 s on 16 vCPUs (AMD EPYC).", "anneals by molecular dynamics, and relaxations with a learned potential, and not DFT (148 atoms): 34 s on one shared H100.", "relaxations with a learned potential, and not DFT (148 atoms): 1 s on one shared H100.", "rev-vdW-DF2 relaxation of a slab in our DFT code, 4 runs (148 atoms): 391 to 1,111 s each on 16 vCPUs (AMD EPYC, Intel Xeon).", "rev-vdW-DF2 single point on a slab in our DFT code, with a search for lower electronic states, 4 runs (148 to 167 atoms): 205 to 693 s each on 16 vCPUs (AMD EPYC, Intel Xeon).", "a search for a fragment's poses with the learned potential PET-MAD (139 atoms): 2,344 s on 16 vCPUs (Intel Xeon).", "a search for a step's saddles with the learned potential PET-MAD, 3 runs (139 to 167 atoms): 2,634 to 3,712 s each on 16 vCPUs (AMD EPYC, Intel Xeon).", "a search for a fragment's poses among spectators with the learned potential PET-MAD (167 atoms): 2,755 s on 16 vCPUs (AMD EPYC).", "rev-vdW-DF2 search for a saddle and its ends in our DFT code, with the learned potential PET-MAD choosing the steps, 3 runs (167 atoms): 1,771 to 9,692 s each on 16 vCPUs (AMD EPYC, Intel Xeon).", "r²SCAN+rVV10 single point on a slab in our DFT code, with a search for lower electronic states, 2 runs (148 to 167 atoms): 312 to 540 s each on 16 vCPUs (AMD EPYC, Intel Xeon).", "optB88-vdW single point on a slab in our DFT code, with a search for lower electronic states, 2 runs (148 to 167 atoms): 103 to 153 s each on 16 vCPUs (AMD EPYC, Intel Xeon).", "RPBE single point on a slab in our DFT code, with a search for lower electronic states, 2 runs (148 to 167 atoms): 74 to 285 s each on 16 vCPUs (AMD EPYC, Intel Xeon).", "rev-vdW-DF2 force constants of an adsorbate by finite differences in our DFT code, 4 runs (167 atoms): 1,403 to 4,315 s each on 16 vCPUs (AMD EPYC, Intel Xeon)."]}